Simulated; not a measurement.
{"formula": "V3As2O9", "space_group": "P4bm", "property": "a calculation that gave no result", "of": {"calculation": "the dielectric response"}, "method": {"name": "the dielectric response, for the crystal as relaxed in r²SCAN+U+rVV10 (U = 1 eV on V)", "program": "dft"}, "notes": ["Perturbation theory here doesn't take r²SCAN+U+rVV10 with spin. So this calculation moves atoms for the vibrations and the Born charges, and takes the electronic permittivity from HSE06, or failing that from PBEsol. It also repeats the whole in PBEsol, for comparison.", "The remaining notes are on the crystal's structure and ground state.", "r²SCAN+U+rVV10 can choose the wrong magnetic order, or give one to a crystal that really has none.", "A U can give moments to a compound with one d electron that really has none, as it does the metal SrVO₃, and VO₂, whose ions really pair."], "caution": "The crystal's structure or ground state is in some doubt; see the notes after the results.", "structure": {"cell": {"a": 9.048, "c": 4.178}, "sites": [["V", "2a", 0, 0, 0], ["V", "4c", 0.1136, 0.6136, 0.061], ["As", "4c", 0.298, 0.798, 0.6941], ["O", "2a", 0, 0, 0.3847], ["O", "4c", 0.1182, 0.6182, 0.4488], ["O", "4c", 0.4031, 0.9031, 0.9775], ["O", "8d", 0.1245, 0.8207, 0.9101]], "relaxed_in": "r²SCAN+U+rVV10 (U = 1 eV on V)", "starting_structure": "a calculated one from the Materials Project"}, "ground_state": {"method": "r²SCAN+U+rVV10", "program": "dft", "energy_above_hull_meV_per_atom": 28, "magnetic_order": "antiferromagnetic", "kind_of_order_is_decided_in_this_method": false}, "notes_on_the_results": {"notes": ["It was stopped before it finished.", "The remaining notes are on the crystal's structure and ground state.", "The crystal lies 28 meV per atom above another structure of this formula, one from the Materials Project in space group Cm.", "The magnetic order is undecided, since the lowest states are too close to rank with confidence."]}, "run_times": {"this_calculation": ["r²SCAN+U+rVV10 finite-difference Γ-point phonons with their ground state, unfinished (56 atoms, 24 k-points, spin-polarised): 6.5 h on 16 vCPUs (AMD EPYC)."]}}